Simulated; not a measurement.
{"formula": "Co4Si5", "space_group": "P2_1/m", "property": "electric field gradients and quadrupole couplings", "method": {"name": "r²SCAN", "program": "dft", "known_error": "In our tests on 74 crystals, 83 quadrupole couplings of various elements lay typically 10% from the measured ones, and within 25% four times in five, though small ones can be far off."}, "notes": ["The gradients are for atoms at rest. Vzz is the tensor's principal value of largest size. A coupling is the size of eQVzz/h, for the isotope's tabulated quadrupole moment Q (Stone, IAEA, INDC(NDS)-0833, 2021). A site's number counts its element's sites in the structure's order.", "The remaining notes are on the crystal's structure and ground state.", "r²SCAN puts the magnetic metals Cr, Fe and Co too low in energy beside many of their compounds, so one that has been made can seem unstable, most of all where that element is among its competing phases."], "caution": "Some of these results are doubtful; see the notes after them.", "structure": {"cell": {"a": 5.535, "b": 3.377, "c": 11.606, "beta": 100.33}, "sites": [["Co", "2e", 0.105, 0.25, 0.2741], ["Co", "2e", 0.2063, 0.25, 0.0526], ["Co", "2e", 0.2774, 0.25, 0.7248], ["Co", "2e", 0.3028, 0.25, 0.4981], ["Si", "2e", 0.0152, 0.25, 0.8589], ["Si", "2e", 0.4711, 0.25, 0.2284], ["Si", "2e", 0.4841, 0.25, 0.9203], ["Si", "2e", 0.6463, 0.25, 0.6331], ["Si", "2e", 0.8898, 0.25, 0.4224]], "relaxed_in": "r²SCAN", "starting_structure": "a guess, made by putting other elements into another crystal's structure, and relaxing or resizing it with learned potentials"}, "values": {"sites": {"Co1": {"Vzz_1e21_V_per_m2": -2.51, "asymmetry": 0.67, "Vzz_axis": "along a", "isotope": "59Co", "quadrupole_coupling_size_MHz": 25.5, "highest_NQR_line_MHz": 5.21}, "Co2": {"Vzz_1e21_V_per_m2": -2.63, "asymmetry": 0.67, "Vzz_axis": "at 27° to its shortest bond (to Si)", "isotope": "59Co", "quadrupole_coupling_size_MHz": 26.7, "highest_NQR_line_MHz": 5.45}, "Co3": {"Vzz_1e21_V_per_m2": -3.29, "asymmetry": 0.24, "Vzz_axis": "at 52° to its shortest bond (to Si)", "isotope": "59Co", "quadrupole_coupling_size_MHz": 33.4, "highest_NQR_line_MHz": 7.12}, "Co4": {"Vzz_1e21_V_per_m2": -4.05, "asymmetry": 0.7, "Vzz_axis": "along a", "isotope": "59Co", "quadrupole_coupling_size_MHz": 41.1, "highest_NQR_line_MHz": 8.35}, "Si1": {"Vzz_1e21_V_per_m2": -4.3, "asymmetry": 0.85}, "Si2": {"Vzz_1e21_V_per_m2": 4.1, "asymmetry": 0.78}, "Si3": {"Vzz_1e21_V_per_m2": 1.86, "asymmetry": 0.13}, "Si4": {"Vzz_1e21_V_per_m2": 2.91, "asymmetry": 0.63}, "Si5": {"Vzz_1e21_V_per_m2": -2.28, "asymmetry": 0.79}}}, "ground_state": {"method": "r²SCAN", "program": "dft", "energy_above_hull_meV_per_atom": 90, "magnetic_order": "none"}, "notes_on_the_results": {"notes": ["By Löwdin's projections, Co2's d orbitals hold 8.04 electrons, and dxy + dx²−y² − (dxz + dyz)/2 − dz² is +0.02, with z along the axis of Vzz; Co3's d orbitals hold 8.05 electrons, and dxy + dx²−y² − (dxz + dyz)/2 − dz² is −0.03, with z along the axis of Vzz; Co4's d orbitals hold 8.07 electrons, and dxy + dx²−y² − (dxz + dyz)/2 − dz² is −0.05, with z along the axis of Vzz. These counts move charge from anions to cations, so they compare only between sites with like neighbours, and to about 0.03 electron. A positive imbalance makes Vzz more positive, but uneven p orbitals, which aren't counted, often outweigh it.", "At Si1, Si2, Si3, Si4 and Si5, a coarser mesh of k-points may change the gradient by up to a quarter, or by 0.04 × 10²¹ V/m² where it is small.", "Where the asymmetry is near 1, Vzz's sign and axis say little."]}, "run_times": {"this_property": ["r²SCAN single point with electric field gradients, 2 runs (18 atoms): 21 s (432 k-points) and 36 s (960 k-points) on 16 vCPUs (AMD EPYC).", "r²SCAN single point (18 atoms, 432 k-points): 27 s on 16 vCPUs (AMD EPYC).", "Together these used 22 vCPU-minutes."]}}